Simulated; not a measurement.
{"formula": "GdNiAl4", "space_group": "Cmcm", "property": "magnetic moments under pressure", "method": {"name": "r²SCAN, from cells of slightly less and more volume with the shape and atoms relaxed, at 0 K", "program": "dft", "known_error": "In our tests of r²SCAN on three strongly magnetic metals, the net moment's fall with pressure was within 12% of the measured one in two of them, but three times too small in YFe₂, and in 29 crystals whose d ln m/d ln V was 1 or more, another meta-GGA found no magnetic order in half, and typically differed by a factor of two in the rest."}, "notes": ["The remaining notes are on the crystal's structure and ground state.", "r²SCAN can choose the wrong magnetic order in a metal."], "structure": {"cell": {"a": 4.06, "b": 15.464, "c": 6.569}, "sites": [["Gd", "4c", 0, 0.3837, 0.25], ["Ni", "4c", 0, 0.7259, 0.25], ["Al", "4a", 0, 0, 0], ["Al", "4c", 0, 0.5779, 0.25], ["Al", "8f", 0, 0.1903, 0.053]], "relaxed_in": "r²SCAN", "starting_structure": "a calculated one from the Materials Project"}, "values": {"log_moment_slope_with_log_volume": 0.07, "hydrostatic_bulk_modulus_GPa": 96.9}, "ground_state": {"method": "r²SCAN", "program": "dft", "energy_above_hull_meV_per_atom": 0, "magnetic_order": "antiferromagnetic"}, "notes_on_the_results": {"notes": ["With 2% less and more volume (steps of 0.02 in ln V), and the shape and atoms relaxed, in the same magnetic order, the pressure changes by +2.02 and −1.86 GPa, which is a bulk modulus of 96.9 GPa. Each 1% of volume changes a by 0.29%, b by 0.34% and c by 0.37%.", "The integral of the spin density's size, which is 1.27 μB per atom, changes by −0.13% when squeezed and by +0.14% when stretched, so d ln m/d ln V is 0.07."]}, "run_times": {"this_property": ["r²SCAN relaxation in a fixed cell, 8 runs (24 atoms, 240 k-points, spin-polarised): from 37 s (2 steps) to 76 s (4 steps) on 16 vCPUs (AMD EPYC), summing to 7.0 min."]}}